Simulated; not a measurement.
{"formula": "Sr2MgAl", "space_group": "Fm-3m", "property": "relaxed structure and formation energy", "method": {"name": "r²SCAN", "program": "dft", "known_error": "On alloys and other crystals with few anions or none in our tests, it missed measured formation enthalpies by 0.05 eV per atom and volumes by 1.5% on average. Its competing phases and elements may have used any of our builds. Put on one zero, their energies agreed within 0.13 meV per atom in nine of ten, but about one magnetic run in fifty ended in another state."}, "notes": ["A learned potential took the relaxation's first steps, and DFT finished it. No distortion of lower symmetry was looked for, except any that an order of spins or orbitals brings, so the crystal may be unstable against one.", "The hull is built from a list of measured and predicted phases of these elements, in the same method. Most of those were relaxed by a learned potential and then loosely by DFT, which in a few left the potential's cell as it was.", "The states at the Fermi level are averaged over about 0.1 eV.", "The formation energy is relative to fcc Sr (ferromagnetic in r²SCAN, unlike the real metal; the moments lower that metal by about 8 meV per Sr atom), hcp Mg and fcc Al.", "Our list of phases has no other structure of this formula, so none was compared."], "structure": {"cell": {"a": 8.102}, "sites": [["Sr", "8c", 0.25, 0.25, 0.25], ["Mg", "4a", 0, 0, 0], ["Al", "4b", 0.5, 0.5, 0.5]], "relaxed_in": "r²SCAN", "before_relaxation": {"source": "a calculated one from the Alexandria database", "space_group": "Fm-3m", "cell": {"a": 8.091}, "sites": [["Sr", "8c", 0.25, 0.25, 0.25], ["Mg", "4a", 0, 0, 0], ["Al", "4b", 0.5, 0.5, 0.5]]}}, "values": {"formation_energy_eV_per_atom": -0.091, "energy_above_hull_meV_per_atom": 82, "cohesive_energy_eV_per_atom": 2.31, "band_gap_eV": 0.0, "states_at_fermi_level_per_eV_per_atom": 0.7, "unenhanced_sommerfeld_coefficient_mJ_per_K2_per_mol_of_atoms": 1.64, "density_g_per_cm3": 2.83, "volume_Å3_per_atom": 33.24, "magnetic_order": "none", "dimensions_of_bonding": 3, "is_polar": false, "nearest_neighbours_Å": {"Sr–Al": 3.51, "Sr–Mg": 3.51}, "neighbours": {"Sr": "4 Al at 3.51 Å, 4 Mg at 3.51 Å and 6 Sr at 4.05 Å", "Mg": "8 Sr at 3.51 Å [cube]", "Al": "8 Sr at 3.51 Å [cube]"}, "lowest_mixture_of_other_formulas": [{"formula": "Sr8Al7", "space_group": "P2_13", "share_of_atoms": 0.536, "formation_energy_eV_per_atom": -0.244, "structure_is_from": "the Materials Project"}, {"formula": "SrMg2", "space_group": "P6_3/mmc", "share_of_atoms": 0.375, "formation_energy_eV_per_atom": -0.111, "structure_is_from": "the Materials Project"}, {"formula": "Sr", "share_of_atoms": 0.089}], "energy_above_that_mixture_meV_per_atom": 82}, "notes_on_the_results": {"notes": ["The relaxed crystal is itself among the listed phases, one built by analogy with a form of Sr₂MgTl.", "No lower state came from starting with parallel or opposed spins."]}, "run_times": {"relaxation_and_ground_state": ["The learned potential PET-MAD, first guess at the structure, which DFT may not use (4 atoms): 13 s on 4 vCPUs (AMD EPYC).", "r²SCAN single point, 6 runs: from 4 s (4 atoms, 6×6×6 k-mesh, light settings) to 9 s (8 atoms, 108 k-points, spin-polarised, light settings) on 4 vCPUs (AMD EPYC), summing to 41 s.", "r²SCAN relaxation, 2 runs (4 atoms, 4 steps): 8 s (7×7×7 k-mesh) and 12 s (12×12×12 k-mesh) on 4 vCPUs (AMD EPYC).", "r²SCAN single point with band energies (4 atoms, 7×7×7 k-mesh, bands at 72 k-points): 8 s on 4 vCPUs (AMD EPYC).", "Together these used 5.5 vCPU-minutes."]}}